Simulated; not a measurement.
{"material": "Cu₉Al₄ with Au on 14 of 36 Cu sites and Sn on 8 of 16 Al sites", "family": "alloyed compounds of solder joints and wire bonds", "design": {"compound": "Cu9Al4", "pad_additive": "Au", "pad_percent": 40, "solder_additive": "Sn", "solder_percent": 50}, "formula": "Cu11Au7Al4Sn4", "started_from": "a structure of the plain compound from a list of calculated crystals, which a learned potential may have relaxed", "space_group_of_that_start": "P-43m", "method": "r²SCAN, at 0 K, with the cell and atoms relaxed and without spin–orbit coupling. Most runs of bands are", "check_against_measurements": {"summary": "For plain compounds the change of volume passed its check against diffraction, where differences between two missed by 1.6 percentage points (root mean square, 106 crystals), or 2.1 for those of Fe and Co (19). So did an additive's effect on it in alloys without Fe or Co, missing by 0.8 in 10 series. The heat was compared with calorimetry on 52 crystals, and on 11 additions, whose effects it missed by 3.7 kJ for each mole of atoms, against a bar of 2.5, and the energy above rivals is unchecked.", "properties": {"change of volume": {"bar": "missed, with an error in an additive's effect of 1.01 percentage points in alloys with Fe or Co, the only ones that missed, against a bar of 1 and 1.7 for predicting no change", "least_change_taken_as_resolved": "2.2 percentage points"}, "heat of reaction": {"bar": "missed, with an error in a change of 11 kJ for each mole of atoms, against a bar of 8 and 27 for predicting no change", "least_change_taken_as_resolved": "11.1 kJ/mol of atoms"}}}, "warnings": "The compound is in the lowest of the ordered structures that were tried, which isn't always the one that is known, and it may form only when hot or under pressure. Most measured compounds of Cu, Ni, Fe and Co give out more heat than is calculated, so a positive heat needn't mean that one doesn't form. The rivals are the elements and a list of binary compounds, calculated in the same way, with no solid solutions or ternary compounds. Phonons aren't tested.", "volume_change_on_forming_from_the_solid_elements_percent": -4.62, "heat_of_formation_kJ_per_mole_of_atoms": -12.15, "energy_above_its_rivals_kJ_per_mole_of_atoms": 6.65, "rivals_lowest_mixture_by_shares_of_the_atoms": {"Au2Al": 0.128, "AuSn": 0.308, "Cu3Al": 0.444, "Cu3Au": 0.12}, "largest_move_of_an_atom_on_relaxing_angstrom": 0.7, "largest_strain_of_the_cells_shape_percent": 2.3, "passes_the_test_of_stability": false, "test_of_stability": "On relaxing, no atom moves by over 0.6 Å and the cell's shape strains by at most 12%. The crystal also lies at most 5 kJ for each mole of atoms above its rivals, or, if the compound without additives already lies above its own rivals, at most 5 kJ more than that.", "volume_cubic_angstrom_per_atom": 15.5, "density_g_per_cm3": 10.962, "structure_before_relaxing": {"cell_angstrom": [[9.3121, 0.0, 0.0], [0.0, 9.3121, 0.0], [0.0, 0.0, 9.3121]], "symbols": ["Al", "Sn", "Sn", "Sn", "Al", "Al", "Sn", "Sn", "Al", "Al", "Al", "Sn", "Sn", "Al", "Sn", "Al", "Cu", "Cu", "Au", "Cu", "Cu", "Au", "Cu", "Cu", "Cu", "Cu", "Au", "Cu", "Cu", "Au", "Au", "Au", "Au", "Au", "Au", "Cu", "Cu", "Au", "Au", "Au", "Cu", "Cu", "Au", "Cu", "Cu", "Cu", "Cu", "Au", "Cu", "Cu", "Cu", "Cu"], "fractional_positions": [[0.12504, 0.12504, 0.12504], [0.87496, 0.12504, 0.87496], [0.87496, 0.87496, 0.12504], [0.12504, 0.87496, 0.87496], [0.811, 0.46786, 0.189], [0.46786, 0.811, 0.189], [0.811, 0.53214, 0.811], [0.53214, 0.811, 0.811], [0.189, 0.811, 0.46786], [0.811, 0.189, 0.46786], [0.53214, 0.189, 0.189], [0.46786, 0.189, 0.811], [0.189, 0.46786, 0.811], [0.189, 0.53214, 0.189], [0.811, 0.811, 0.53214], [0.189, 0.189, 0.53214], [0.32449, 0.67551, 0.67551], [0.64387, 0.0, 0.0], [0.0, 0.0, 0.35613], [0.0, 0.0, 0.64387], [0.0, 0.64387, 0.0], [-0.0, 0.35613, 0.0], [0.85351, 0.5, 0.5], [0.14649, 0.5, 0.5], [0.5, 0.5, 0.85351], [0.5, 0.5, 0.14649], [0.35613, 0.0, 0.0], [0.5, 0.85351, 0.5], [0.31906, 0.31906, 0.02731], [0.68094, 0.02731, 0.68094], [0.68094, 0.97269, 0.31906], [0.97269, 0.68094, 0.31906], [0.02731, 0.68094, 0.68094], [0.31906, 0.68094, 0.97269], [0.68094, 0.31906, 0.97269], [0.02731, 0.31906, 0.31906], [0.31906, 0.02731, 0.31906], [0.97269, 0.31906, 0.68094], [0.31906, 0.97269, 0.68094], [0.68094, 0.68094, 0.02731], [0.67551, 0.67551, 0.32449], [0.67551, 0.32449, 0.67551], [0.32449, 0.32449, 0.32449], [0.83104, 0.16896, 0.16896], [0.16896, 0.16896, 0.83104], [0.16896, 0.83104, 0.16896], [0.83104, 0.83104, 0.83104], [0.60589, 0.39411, 0.39411], [0.39411, 0.39411, 0.60589], [0.39411, 0.60589, 0.39411], [0.60589, 0.60589, 0.60589], [0.5, 0.14649, 0.5]]}, "structure_after_relaxing": {"cell_angstrom": [[9.2915, 0.0047, 0.1381], [0.0048, 9.2091, -0.0603], [0.138, -0.0607, 9.4221]], "symbols": ["Al", "Sn", "Sn", "Sn", "Al", "Al", "Sn", "Sn", "Al", "Al", "Al", "Sn", "Sn", "Al", "Sn", "Al", "Cu", "Cu", "Au", "Cu", "Cu", "Au", "Cu", "Cu", "Cu", "Cu", "Au", "Cu", "Cu", "Au", "Au", "Au", "Au", "Au", "Au", "Cu", "Cu", "Au", "Au", "Au", "Cu", "Cu", "Au", "Cu", "Cu", "Cu", "Cu", "Au", "Cu", "Cu", "Cu", "Cu"], "fractional_positions": [[0.15933, 0.13724, 0.15803], [0.8846, 0.15149, 0.89722], [0.88795, 0.90277, 0.13663], [0.1328, 0.87719, 0.88664], [0.80891, 0.47706, 0.18383], [0.44507, 0.7774, 0.21094], [0.80063, 0.54685, 0.79412], [0.53207, 0.80199, 0.79991], [0.21601, 0.77454, 0.43518], [0.79603, 0.16853, 0.46141], [0.5218, 0.19639, 0.17704], [0.44556, 0.19653, 0.79069], [0.18103, 0.46025, 0.79383], [0.20656, 0.54463, 0.2129], [0.79226, 0.8143, 0.52705], [0.20025, 0.19986, 0.53663], [0.33346, 0.6589, 0.64868], [0.65653, 0.00103, -0.00285], [0.03613, 0.01909, 0.38084], [-0.0031, 0.00883, 0.66107], [-0.00616, 0.64196, 0.01352], [0.03846, 0.36266, 0.06233], [0.84686, 0.5024, 0.49233], [0.15183, 0.49598, 0.49121], [0.48531, 0.49529, 0.82124], [0.49469, 0.50264, 0.14951], [0.37716, 0.00142, 0.0368], [0.48817, 0.82704, 0.48252], [0.32729, 0.33273, 0.02298], [0.69376, 0.04574, 0.69367], [0.63701, 0.97977, 0.29593], [0.97621, 0.66793, 0.31004], [0.0405, 0.70933, 0.6522], [0.31437, 0.65768, 0.98795], [0.65445, 0.33384, 0.97837], [0.00748, 0.31572, 0.34376], [0.33316, 0.01106, 0.33564], [0.96557, 0.30157, 0.63987], [0.29042, 0.96395, 0.63708], [0.68288, 0.69361, 0.04759], [0.6635, 0.6639, 0.32794], [0.6656, 0.33555, 0.6551], [0.31436, 0.31289, 0.31767], [0.80745, 0.19934, 0.19106], [0.16748, 0.1666, 0.85366], [0.17302, 0.84296, 0.17823], [0.8443, 0.83954, 0.84626], [0.62515, 0.37498, 0.37542], [0.40258, 0.39361, 0.58296], [0.40704, 0.58157, 0.39638], [0.59675, 0.59386, 0.58799], [0.49942, 0.13797, 0.50288]]}, "unchecked_band_gap_on_the_k_mesh_eV_negative_for_an_overlap": {"r²SCAN": -0.39, "HSE06 (r²SCAN's plus their difference on a coarser mesh)": -0.46}, "additives_sites": "One ordered arrangement, the lowest that the learned potential PET-MAD found on relaxing candidates. It also gave the starting volume.", "run_times": ["search of arrangements with the learned potential PET-MAD (52 atoms): 1,874 s on 16 vCPUs (AMD EPYC).", "r²SCAN relaxation of the cell (52 atoms): 4,930 s on 16 vCPUs (Intel Xeon).", "r²SCAN relaxation of the cell (52 atoms): 5,281 s on 60 vCPUs (AMD EPYC).", "r²SCAN bands in the DFT code (52 atoms): 515 s on 60 vCPUs (AMD EPYC).", "r²SCAN bands in the DFT code (52 atoms): 86 s on 16 vCPUs (Intel Xeon).", "HSE06 bands in the DFT code (52 atoms): 2,303 s on 60 vCPUs (AMD EPYC)."]}